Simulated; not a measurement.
{"formula": "MnGa2I4Br4", "space_group": "C2/m", "property": "effective masses", "method": {"name": "r²SCAN+U+rVV10 without spin–orbit coupling or phonons, as the bare bands' conductivity masses, averaged over each edge's carriers at 300 K", "program": "The DFT code and BoltzTraP2 26.3.1"}, "notes": ["A carrier's mass is the harmonic mean over directions.", "The distance to the next band is the least at one k-point, among the states within 0.1 eV of the edge.", "Spin–orbit coupling on its heavy atoms can change the masses markedly.", "The moments are held in their order, which a real crystal may have lost at 300 K. Another order, even of nearly the same energy, can halve or double a heavy mass.", "These masses can depend strongly on the U, and with the same U two codes differed by a quarter in one of our tests. Real carriers in such a crystal may hop as small polarons, which are left out.", "The remaining notes are on the crystal's structure and ground state.", "In our tests on five chlorides and bromides, the gap in r²SCAN with a U was up to 1.5 eV too narrow.", "With spin–orbit coupling a gap in r²SCAN+U+rVV10 is usually too narrow, so it needn't be nearer the real one than the gap without.", "r²SCAN+U+rVV10 can choose the wrong magnetic order, or give one to a crystal that really has none."], "caution": "Some of these results are doubtful; see the notes after them.", "values": {"electron_mass_mₑ": 0.76, "electron_masses_by_direction_mₑ": {"along a": 0.44, "along b": 0.84, "normal to the ab plane": 2.3}, "electron_density_of_states_mass_mₑ": 1.3, "effective_density_of_conduction_states_at_300_K_per_cm3": 3.8e+19, "distance_to_the_next_conduction_band_of_its_spin_eV": 0.4, "hole_mass_mₑ": 6.1, "hole_masses_by_direction_mₑ": {"at 23° from the normal to the ab plane": 4.4, "along b": 5.3, "at 3° from [10−1]": 12}, "hole_density_of_states_mass_mₑ": 12, "effective_density_of_valence_states_at_300_K_per_cm3": 1.1e+21, "distance_to_the_next_valence_band_of_its_spin_eV": 0.0}, "structure": {"cell": {"a": 13.245, "b": 8.937, "c": 6.618, "beta": 91.52}, "sites": [["Mn", "2a", 0, 0, 0], ["Ga", "4i", 0.1847, 0, 0.6311], ["I", "4i", 0.1881, 0, 0.2461], ["I", "4i", 0.3651, 0, 0.7537], ["Br", "8j", 0.0869, 0.2025, 0.7581]], "relaxed_in": "r²SCAN+U+rVV10 (U = 1.7 eV on Mn)", "starting_structure": "a calculated one from the Open Quantum Materials Database"}, "ground_state": {"method": "r²SCAN+U+rVV10", "program": "dft", "energy_above_hull_meV_per_atom": 13, "magnetic_order": "antiferromagnetic"}, "notes_on_the_results": {"notes": ["The magnetic cell is twice as large as the crystal's primitive cell. That folds the bands, so the next band can be the same one, brought from another wavevector.", "A check of the slopes at some points suggests that the interpolation makes the holes about 8% too heavy.", "The remaining notes are on the crystal's structure and ground state.", "The ground state's band edges weren't searched for again with spin–orbit coupling, so its gap with that may be too wide."], "on_the_method": {"known_error": "We have no test on magnets or on bands as narrow as its holes', whose masses depend strongly on the functional and the U, and whose real carriers often hop as small polarons."}}, "run_times": {"this_property": ["r²SCAN+U+rVV10 single point with band energies, 7 runs (22 atoms, 48 k-points, spin-polarised): from 14 s (bands at 14 k-points) to 3.3 min (bands at 259 k-points) on 16 vCPUs, summing to 9.1 min.", "BoltzTraP2, band interpolation and Boltzmann transport (22 atoms, 24 bands, 489 irreducible k-points): 16 s on 4 vCPUs (Intel Xeon).", "Together these used 2.4 vCPU-hours."]}}